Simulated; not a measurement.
{"formula": "CaYIrO6", "space_group": "P-31c", "property": "band gap", "method": {"name": "HSE06, without phonons or spin–orbit coupling", "program": "dft", "known_error": "In our one test on a magnet of a 4d or 5d metal HSE06's gap was about 2 eV wider than the measured one, and in 44 magnetic insulators of 3d metals it missed by 0.7 eV on average."}, "notes": ["The least direct gap is taken within one spin.", "HSE06 with spin–orbit coupling isn't set up here for magnets.", "Spin–orbit coupling, which is left out, may change this gap.", "An atomic sphere holds only a third to three quarters of a 4d or 5d ion's spin.", "The remaining notes are on the crystal's structure and ground state.", "Without a U, r²SCAN can turn an insulating oxide or halide with moments into a metal.", "The magnetic orders were compared without spin–orbit coupling, which is strong on Ir, and can change which is lowest.", "r²SCAN can give a metal moments that are too large, or that the real one lacks, and can choose the wrong order."], "caution": "Some of these results are doubtful; see the notes after them.", "values": {"band_gap_eV": 0.27, "gap_type": "indirect", "valence_top_at": "M", "conduction_bottom_at": "Γ", "least_direct_gap_eV": 0.33, "least_direct_gap_at": "Γ", "band_gap_with_spin_orbit_eV": null, "sizes_of_the_largest_moments_within_atomic_spheres_μB": {"Ir": 0.8, "O": 0.12}}, "structure": {"cell": {"a": 5.511, "c": 9.372}, "sites": [["Ca", "2b", 0, 0, 0], ["Y", "2c", "1/3", "2/3", 0.25], ["Ir", "2d", "2/3", "1/3", 0.25], ["O", "12i", 0.0471, 0.383, 0.636]], "relaxed_in": "r²SCAN", "starting_structure": "a calculated one from the Alexandria database"}, "ground_state": {"method": "r²SCAN", "program": "dft", "energy_above_hull_meV_per_atom": 119, "band_gap_eV": 0.0, "band_gap_with_spin_orbit_eV": 0.0, "magnetic_order": "ferromagnetic"}, "notes_on_the_results": {"notes": ["Both edges belong to the majority spin.", "HSE06 can hold up moments and open a false gap in a compound of a 4d or 5d metal that is really a metal, as many ruthenates and molybdates are.", "The remaining notes are on the crystal's structure and ground state.", "The Ir ions lie on a symmetry axis and, by a rough count from the net moment, may have their d level partly filled. Uniform strains that split it led to no clearly lower state, but no run started from a Jahn–Teller distortion that alternates from ion to ion. So r²SCAN could have missed a gap that needs such a distortion, or an order of the orbitals or charges."]}, "run_times": {"this_property": ["HSE06 single point with band energies, 3 runs (18 atoms, 75 k-points, spin-polarised): from 74 s (bands at 3 k-points) to 1.7 min (bands at 7 k-points) on 16 vCPUs (AMD EPYC), summing to 4.6 min.", "PBEsol+U single point, 6 runs (18 atoms, 12 k-points, spin-polarised): 6 to 12 s each on 4 vCPUs (AMD EPYC), summing to 54 s.", "PBEsol+U search for the lowest filling of the orbitals (18 atoms, 12 k-points, spin-polarised, light settings): 67 s on 4 vCPUs (AMD EPYC).", "Together these used 81 vCPU-minutes."]}}